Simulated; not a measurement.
{"formula": "RbH2PO3Se", "space_group": "Cm", "property": "orbital make-up of the electronic states", "method": {"name": "r²SCAN, with Löwdin's projections of the states", "program": "our DFT code", "known_error": "In our tests on 61 crystals, our DFT code and VASP agreed within 0.05 eV on a centre and 1 point on a share nine times in ten, but another choice of orbitals often changes a share by 10 to 60% of itself, and typically moves a centre by 0.1 eV, or by 0.3 for an early metal's d and 0.7 for a metal's p."}, "notes": ["Our DFT code projects the states on free atoms' orbitals, made orthogonal by Löwdin's method, and our own script averages over energy, so counts and shares are approximate.", "A shell's centre is the mean energy of the middle 80% of its filled states, over all its element's atoms, and its marks are the means around their 10% and 90% points. Its count includes its share of the bonds, so a formally empty shell has one too.", "Energies are from the valence-band top, and states are counted down to −12 eV, or −17 for Rb 4p. A shell may have gaps between its marks, so its centre is a mean and needn't be a level. Weight in a distant band can pull a mark far out, and the centre too.", "The shares of the highest filled and the lowest empty state are means over any states that are degenerate with them. Those within 0.3 eV can differ, since a flatter band nearby can outweigh that state.", "These states are calculated without spin–orbit coupling, which would split Rb 4p and Se 4p.", "The remaining notes are on the crystal's structure and ground state.", "The gap in r²SCAN is typically 20 to 30% too narrow, by our tests."], "caution": "Some of these results are doubtful; see the notes after them.", "structure": {"cell": {"a": 6.659, "b": 6.497, "c": 6.216, "beta": 107.3}, "sites": [["Rb", "2a", 0, 0, 0], ["H", "4b", 0.1661, 0.1997, 0.5883], ["P", "2a", 0.4943, 0, 0.5156], ["O", "2a", 0.2645, 0, 0.5116], ["O", "4b", 0.1048, 0.3097, 0.665], ["Se", "2a", 0.55, 0, 0.1955]], "relaxed_in": "r²SCAN", "starting_structure": "a calculated one from the Alexandria database"}, "values": {"filled_shells": {"Rb 4p": {"electrons_per_atom": 6.0, "centre_eV": -9.51, "lower_mark_eV": -9.6, "upper_mark_eV": -9.4}, "H 1s": {"electrons_per_atom": 0.4, "centre_eV": -8.91, "lower_mark_eV": -10.7, "upper_mark_eV": -5.5}, "P 3p": {"electrons_per_atom": 1.4, "centre_eV": -6.06, "lower_mark_eV": -9.8, "upper_mark_eV": -2.4}, "O 2p": {"electrons_per_atom": 5.0, "centre_eV": -4.56, "lower_mark_eV": -9.1, "upper_mark_eV": -2.2}, "Se 4p": {"electrons_per_atom": 4.7, "centre_eV": -0.81, "lower_mark_eV": -4.0, "upper_mark_eV": -0.1}}, "shares_within_0.3_eV_of_the_valence_band_top_percent": {"Se 4p": 88, "O 2p": 7, "P 3p": 2, "the rest": 3}, "shares_within_0.3_eV_of_the_conduction_band_bottom_percent": {"Se 4p": 11, "H 1s": 5, "O 2p": 3, "P 3p": 1, "the rest": 80}, "shares_of_the_highest_filled_state_percent": {"Se 4p": 89, "O 2p": 6, "P 3p": 3, "the rest": 2}, "shares_of_the_lowest_empty_state_percent": {"Se 4p": 8, "H 1s": 5, "O 2p": 2, "the rest": 84}}, "ground_state": {"method": "r²SCAN", "program": "our DFT code", "energy_above_hull_meV_per_atom": 0, "magnetic_order": "none"}, "notes_on_the_results": {"notes": ["What a shell has below the lowest energy that is counted, as in the 2s bands of N, O and F, is left out, so its count can be short. That limit may run through a band here, so the marks and centres of H 1s may depend on it.", "The highest energy at which Rb 4p holds most of the states is −9.39 eV, and the next band begins 0.55 eV above that.", "The rest of the states lies in shells that aren't named, such as most elements' outer s, or in no orbital, as between the atoms. At the conduction-band bottom it is so large that the named shells are a poor description. Most metals' empty p shells aren't projected on, so their neighbours' counts and shares take in part of that weight."]}, "run_times": {"this_property": ["Our DFT code, r²SCAN single point with density of states (8 atoms, 180 k-points, 1,440-point k-mesh for the density of states): 26 s on 16 vCPUs (Intel Xeon)."]}}